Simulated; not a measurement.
{"subject": "Segregation of Si in place of Al to the coincidence interface of NiAl(110) with N-terminated wurtzite AlN(000-1)", "series": ["Guests in place of Al at the coincidence interface of NiAl(110) with N-terminated wurtzite AlN(000-1), in which the guest changes", "Si in place of Al at the interfaces of NiAl (CsCl type), in which the other material or the faces that meet changes"], "method": "Plane-wave PAW r²SCAN, at a cutoff of 510 eV, with no spin–orbit coupling, zero-point energy or entropy. The periodic cell has 196 sites and one guest for every 0.93 nm² of the interface, 8.1 Å from its images. Its size is fixed, and its second interface, whose atoms are held, is 14.2 Å away across the NiAl. The learned potential PET-MAD proposed forms at the interface from 71 starts. r²SCAN relaxed 10 of those forms, mostly the likeliest to be lowest. The perfect crystal, in a cell of 128 sites, was searched likewise. Throughout, the perfect crystal included, the guest replaces one Al atom. It may prefer another sort of site, which isn't compared here. A guest beside a vacancy wasn't tried, and a large one may lie lower there. Nor was it tried on the sites of the AlN or inside that, where it may lie lower. Relaxations ran to 0.015 eV/Å, looser than the program's default, on 4 k-points with a Gaussian smearing of 0.25 eV. Each energy is a single point on 26 k-points, at a smearing of 0.15 eV, with a search for lower electronic states, extrapolated to no smearing. In those the program solves a few k-points and interpolates to the rest, which isn't its default, and the search's trials take a coarser mesh. The other cells' meshes are about as dense. The other methods are such single points on r²SCAN's lowest structures, scaled to their own volume of NiAl: PBEsol (480 eV, lengths × 0.9993) and RPBE (480 eV, lengths × 1.0186). Neighbours are an element's atoms up to 1.25 times as far as its nearest. A Bader charge is left out where the program warned that the basins are ill-defined. A segregation energy is a form's energy less that of the guest's lowest form in the perfect crystal, so a negative one means that the interface binds it. Whether the guest would dissolve or precipitate isn't tested.", "known_errors": "In our tests on 6 cases at interfaces, twice the area moved the lowest segregation energy by 0.04 eV on average (8% of the mean size, and at most 0.11 eV), and the change in the work of separation by 0.07 eV on average (8% of the mean size, and at most 0.18 eV). Harder searches on other potentials found a form over 0.05 eV lower, in the bulk or at the interface, in none of 20 random cases, and on the faces in 4 of 20. None of those tests had a compound wire or SiO2. ", "lab_check": "Too few measurements could be compared to pass or fail our segregation energies at interfaces. Against the only one, a loosely measured enthalpy at Al's interface with Al₂O₃, r²SCAN bound the guest too weakly, by 57% of the measured size.", "clean_interface": {"method": "r²SCAN", "surface_cells_of_wire_and_partner": [8, 11], "angle_between_their_shortest_lattice_vectors_deg": 12.4, "wire_strain_percent": 0, "partner_principal_strains_percent": [3.7, -2.7], "wire_thickness_A": 14.2, "partner_thickness_A": 10.3, "wire_atoms_in_a_full_layer": 16, "wire_atoms_added_at_the_interface": -4, "wires_outer_layers": [{"atoms": 12, "spacing_from_the_partners_first_layer_A": 1.84}], "pairs_across_the_interface": {"Al-Al": {"shortest_A": 2.65, "within_2.9_A": {"pairs_per_nm2": 6.5, "mean_A": 2.77}}, "Al-N": {"shortest_A": 1.88, "within_2.3_A": {"pairs_per_nm2": 7.5, "mean_A": 1.94}}, "Ni-Al": {"shortest_A": 2.72, "within_2.94_A": {"pairs_per_nm2": 5.4, "mean_A": 2.83}}, "Ni-N": {"shortest_A": 1.98, "within_2.34_A": {"pairs_per_nm2": 5.4, "mean_A": 2.03}}}, "work_of_separation_J_m2": 3.96, "parted_face": "The faces keep the interface's own arrangement or number of atoms, so they aren't both perfect.", "work_of_adhesion_against_a_perfect_face_J_m2": 3.44, "work_of_parting_one_layer_within_the_wire_J_m2": 3.42, "found_by": "learned potentials' searches over translations and the number of the wire's formula units, with the lowest forms relaxed in r²SCAN. The orientation and termination were chosen, and the interface was kept sharp.", "antisites": "The clean interface already has Ni on a site of the crystal's Al (2.8 Å from the plane). Sites here are named by their atoms in the clean cell. So a guest or vacancy in such an atom's place is really on the other sublattice, and its binding includes that antisite's removal, while the other element in its place restores the crystal's order."}, "in_the_perfect_crystal": [{"form": "in place of Al", "r²SCAN": {"site_without_the_guest": {"neighbours": "8 Ni at a mean 2.48 Å and 6 Al at a mean 2.86 Å", "Voronoi_volume_A3": 11.7}, "guest_to_neighbours_A": {"Ni": [2.4, 2.4, 2.4, 2.4, 2.4, 2.4, 2.4, 2.4], "Al": [2.89, 2.89, 2.89, 2.89, 2.89, 2.89]}, "guest_Voronoi_volume_A3": 11.0, "largest_move_of_the_host_A": 0.08, "guest_Bader_charge_e": 0.16}}], "at_the_interface": [{"form": "in place of Al, 3.0 Å from the plane", "such_places_per_nm2": 1.08, "r²SCAN": {"site_without_the_guest": {"neighbours": "6 Ni at a mean 2.43 Å and 5 Al at a mean 2.79 Å", "Voronoi_volume_A3": 14.2}, "guest_to_neighbours_A": {"Ni": [2.26, 2.32, 2.35, 2.35, 2.39, 2.41], "Al": [2.57, 2.79, 2.79, 2.81, 2.83]}, "guest_Voronoi_volume_A3": 12.9, "largest_move_of_the_host_A": 0.13, "guest_Bader_charge_e": -0.14, "segregation_energy_eV": -0.37}}, {"form": "in place of Al, 2.9 Å from the plane", "such_places_per_nm2": 1.08, "r²SCAN": {"site_without_the_guest": {"neighbours": "7 Ni at a mean 2.44 Å and 6 Al at a mean 2.94 Å", "Voronoi_volume_A3": 12.8}, "guest_to_neighbours_A": {"Ni": [2.23, 2.3, 2.31, 2.33, 2.38, 2.39, 2.48], "Al": [2.81, 2.81, 2.82, 2.82, 3.04, 3.42]}, "guest_Voronoi_volume_A3": 11.5, "largest_move_of_the_host_A": 0.24, "guest_Bader_charge_e": 0.29, "segregation_energy_eV": -0.27}}, {"form": "in place of Al, 2.8 Å from the plane", "such_places_per_nm2": 1.08, "r²SCAN": {"site_without_the_guest": {"neighbours": "8 Ni at a mean 2.48 Å and 6 Al at a mean 3.12 Å", "Voronoi_volume_A3": 13.3}, "guest_to_neighbours_A": {"Ni": [2.29, 2.33, 2.34, 2.35, 2.36, 2.47, 2.54, 2.57], "Al": [2.86, 2.93, 2.97, 3.25, 3.41, 3.53]}, "guest_Voronoi_volume_A3": 12.1, "largest_move_of_the_host_A": 0.17, "segregation_energy_eV": -0.22}}, {"form": "in place of Al, 2.9 Å from the plane", "such_places_per_nm2": 1.08, "r²SCAN": {"site_without_the_guest": {"neighbours": "8 Ni at a mean 2.46 Å and 6 Al at a mean 2.90 Å", "Voronoi_volume_A3": 11.7}, "guest_to_neighbours_A": {"Ni": [2.28, 2.33, 2.36, 2.39, 2.39, 2.44, 2.45, 2.47], "Al": [2.83, 2.92, 2.93, 2.93, 2.98, 2.98]}, "guest_Voronoi_volume_A3": 10.9, "largest_move_of_the_host_A": 0.14, "guest_Bader_charge_e": 0.25, "segregation_energy_eV": -0.22}}, {"form": "in place of Al, 2.9 Å from the plane", "such_places_per_nm2": 1.08, "r²SCAN": {"site_without_the_guest": {"neighbours": "8 Ni at a mean 2.48 Å and 6 Al at a mean 2.89 Å", "Voronoi_volume_A3": 11.8}, "guest_to_neighbours_A": {"Ni": [2.24, 2.33, 2.35, 2.35, 2.39, 2.42, 2.46, 2.61], "Al": [2.82, 2.83, 2.86, 2.99, 2.99, 3.09]}, "guest_Voronoi_volume_A3": 10.9, "largest_move_of_the_host_A": 0.15, "guest_Bader_charge_e": 0.28, "segregation_energy_eV": -0.19}}, {"form": "in place of Al, 2.8 Å from the plane", "such_places_per_nm2": 1.08, "r²SCAN": {"site_without_the_guest": {"neighbours": "8 Ni at a mean 2.48 Å and 5 Al at a mean 2.88 Å", "Voronoi_volume_A3": 11.9}, "guest_to_neighbours_A": {"Ni": [2.26, 2.35, 2.36, 2.38, 2.42, 2.43, 2.46, 2.54], "Al": [2.84, 2.85, 2.89, 2.93, 2.96]}, "guest_Voronoi_volume_A3": 11.0, "largest_move_of_the_host_A": 0.15, "guest_Bader_charge_e": 0.24, "segregation_energy_eV": -0.14}}, {"form": "in place of Al, 0.7 Å from the plane (the tightest site)", "such_places_per_nm2": 1.08, "r²SCAN": {"site_without_the_guest": {"neighbours": "2 N at a mean 2.22 Å, 6 Ni at a mean 2.49 Å and 5 Al at a mean 2.96 Å", "Voronoi_volume_A3": 11.7}, "guest_off_that_site_A": 0.58, "guest_to_neighbours_A": {"Ni": [2.15, 2.18, 2.24, 2.33, 2.38, 2.39], "Al": [2.56, 2.58, 3.06], "N": [2.76, 2.92, 3.44]}, "guest_Voronoi_volume_A3": 11.0, "largest_move_of_the_host_A": 0.3, "guest_Bader_charge_e": 0.36, "segregation_energy_eV": -0.03}}, {"form": "in place of Al, 1.0 Å from the plane (the roomiest site)", "such_places_per_nm2": 1.08, "r²SCAN": {"site_without_the_guest": {"neighbours": "1 N at a mean 1.94 Å and 4 Ni at a mean 2.50 Å", "Voronoi_volume_A3": 15.8}, "guest_to_neighbours_A": {"N": [1.89], "Ni": [2.22, 2.29, 2.39, 2.47, 2.73]}, "guest_Voronoi_volume_A3": 13.9, "largest_move_of_the_host_A": 0.47, "guest_Bader_charge_e": 1.04, "segregation_energy_eV": 0.25}}], "lowest_form": {"segregation_energy_eV": {"r²SCAN": -0.37, "PBEsol": -0.3, "RPBE": -0.35}, "agreement": "The methods agree on the sign. In r²SCAN, PBEsol and RPBE the interface binds the guest. They span 0.07 eV, or 19% of the largest."}, "cohesion": {"method": "The cell is parted between its two materials by 13 Å of vacuum, with a dipole correction, and relaxed. The change in the work of separation is the guest's energy on the faces less that in its lowest form at the interface (Rice and Wang's measure), so a positive one strengthens it and a negative one embrittles it. This is ideal brittle parting, with no plasticity, and it matters only as far as the guest gathers there. r²SCAN relaxed 13 of the potential's forms on the faces. The two materials stay joined at the cell's second interface.", "lab_check": "This sort missed its lab check, of the sign of a guest's effect on adhesion. With the guest in the lowest form that counted on either face, r²SCAN (in some cases r²SCAN+rVV10) had the right sign in 12 of 13 cases where it lowers a measured adhesion, and in 6 of 11 where it raises one (3 of 11 before we found values on oxides' faces unsound, and stopped counting them). With the guest kept on the wire's face those were 9 of 13 and 9 of 11. Most of the measurements are loose, and a bare face can be far more reactive than a real one.", "doubts": ["Some of these results are doubtful; see the notes after them."], "with_the_guest_on_the_face_of_the_wire": {"form": "in place of Al, 0.2 Å beneath the outermost plane of the face of NiAl", "r²SCAN": {"site_without_the_guest": {"neighbours": "5 Ni at a mean 2.48 Å and 3 Al at a mean 2.82 Å"}, "guest_to_neighbours_A": {"Ni": [2.34, 2.37, 2.38, 2.41, 2.41], "Al": [2.74, 2.75, 2.78]}, "largest_move_of_the_host_A": 0.09, "guest_Bader_charge_e": -0.09, "change_in_work_function_eV": 0.03, "segregation_energy_eV": -0.48}, "change_in_work_of_separation_eV_per_guest": {"r²SCAN": -0.11, "PBEsol": -0.07, "RPBE": -0.13}, "at_this_coverage": {"r²SCAN": {"J_m2": -0.02, "percent_of_the_clean_work": -0.5}}, "agreement": "The methods agree on the sign. In r²SCAN, PBEsol and RPBE it lowers the work of this parting, which may not be the easiest. They span 0.06 eV, or 46% of the largest."}, "with_the_guest_on_the_face_of_the_other_material": "No form there counted, so there's no value, though that parting may be the easier one.", "notes_on_the_results": {"doubts": ["In r²SCAN, PBEsol and RPBE, on the faces, the cell without the guest is magnetic, and the guest can change its moments.", "The clean NiAl parts more easily within itself, so this isn't where the joint would break, and its own atoms may also gain by staying on the other face."]}}, "structure": {"about": "The lowest form at the interface, relaxed in r²SCAN, in Å, from the guest outwards. The interface is normal to z.", "cell": [[0.0, 8.099, 0.0], [-11.454, 0.0, 0.0], [0.233, -0.344, 24.457]], "atoms": "Si 0.00 0.00 0.00; Ni -1.32 1.84 -0.04; Ni 1.43 -0.12 -1.82; Ni 1.28 1.96 0.05; Ni -1.43 -0.11 -1.86; Ni 1.33 -1.98 0.21; Ni -1.35 -1.98 0.23; Al -0.03 -1.47 2.11; Al 0.02 1.94 -2.01; Al -2.78 -0.10 0.20; Al 2.81 -0.04 0.22; Al -0.01 -2.13 -1.87; Al 2.32 2.01 2.13; Al -2.27 2.20 2.04; Al 0.02 -0.09 -3.89; Al 2.86 1.94 -1.84; Al -2.87 1.96 -1.84; N -0.29 -0.80 3.86; Al -0.17 3.96 0.22; Al 2.88 -2.10 -1.79; Al -2.86 -2.16 -1.76; Al 2.86 -1.97 2.19; Al -2.63 -2.71 2.12; Ni 1.18 -3.66 2.11; N 1.81 1.48 3.89; Ni 4.13 1.96 0.29; Ni -4.06 -0.02 2.12; Ni -4.18 1.89 0.25; Ni 1.40 3.97 -1.84; Ni -1.42 3.94 -1.89; Ni -1.46 -2.10 -3.83; Ni -1.46 1.94 -3.92; Ni 1.46 -2.13 -3.84; Ni 1.48 1.95 -3.93; N -1.48 2.18 3.81; Ni -4.28 -0.07 -1.83; Ni 4.32 -0.08 -1.77; Al 1.44 -0.28 4.49; Ni -4.18 -2.20 0.33; Ni -2.69 3.89 0.25; Al -1.72 0.40 4.44; Ni 4.30 -2.08 0.31; Al 2.89 -0.09 -3.84; Al -2.88 -0.08 -3.86; Ni 4.39 -0.07 2.03; Al 2.71 4.03 0.22; N 2.79 -1.51 4.04; Al 0.32 2.63 4.41; Al -0.66 -2.54 4.58; N -3.48 -0.03 4.02; N -2.42 -2.91 4.00; N 0.70 -3.71 4.02; Al -0.01 3.97 -3.89; Al -5.62 -0.09 0.21; Ni 4.08 3.86 2.13; Ni -4.31 3.63 2.09; Ni -1.42 -0.07 -5.88; Ni -4.28 3.95 -1.72; Ni 4.27 3.97 -1.74; Ni 1.46 -0.07 -5.91; Ni 4.32 1.95 -3.84; Ni -4.32 1.94 -3.85; Al 3.52 1.93 4.61; Ni -4.30 -2.09 -3.81; Ni 4.33 -2.12 -3.82; Al 2.44 -3.28 4.61; Al 0.01 -2.09 -5.84; Al 0.01 1.95 -5.89; Al 2.89 3.97 -3.83; Al -3.80 -1.74 4.62; Al -2.88 3.97 -3.85; Al -5.73 1.94 -1.75; Al -2.80 3.40 4.53; Al -5.70 -2.12 -1.75; N 4.91 0.78 3.93; Al 5.61 1.89 2.30; Al -5.63 -2.18 2.24; Al 4.54 -0.99 4.57; N 1.40 -0.31 6.41; N -1.70 0.40 6.38; N 3.85 3.68 4.10; N -4.56 2.93 4.01; Al -4.78 1.15 4.62; Al -2.87 1.95 -5.89; Al 2.89 1.96 -5.89; Al 2.88 -2.09 -5.85; Al -2.87 -2.10 -5.86; N 0.35 2.61 6.37; Al -5.74 -0.08 -3.83; Al 5.70 3.92 0.25; N -0.67 -2.53 6.46; Al -0.34 -0.77 7.02; Ni 1.45 3.98 -5.86; N -5.55 -2.20 4.12; Ni -1.43 3.98 -5.91; Ni -4.31 -0.07 -5.89; Ni 4.30 -0.07 -5.91; Al 1.73 1.44 7.01; Al -1.37 2.15 6.99; N 3.50 1.88 6.49; N 2.45 -3.27 6.50; Al 2.78 -1.50 7.02; N -3.79 -1.79 6.51; N -2.75 3.36 6.43; Al -3.44 -0.03 7.05; Al -5.71 3.97 -3.79; Al 0.05 -0.07 -7.94; N 4.53 -1.03 6.48; Al 0.70 -3.74 7.02; Al -2.41 -2.99 7.05; N -4.83 1.15 6.49; Ni -1.39 -2.09 -7.84; Ni 1.44 -2.10 -7.83; Al 5.56 -3.97 4.62; Ni -1.41 1.93 -7.90; Ni 1.45 1.98 -7.90; Ni 4.31 3.98 -5.85; Ni -4.30 3.97 -5.89; Al -2.84 -0.07 -7.90; Al -5.73 1.95 -5.87; Al -5.72 -2.10 -5.85; Al 2.86 -0.05 -7.99; Al 4.87 0.71 7.08; Al 3.83 3.65 7.06; Al -4.50 2.92 7.06; Al -0.01 3.98 -7.94; N -0.35 -0.75 8.92; Ni 4.29 1.98 -7.87; Ni -4.30 1.95 -7.87; Ni 4.27 -2.08 -7.87; Ni -4.28 -2.08 -7.87; N 1.74 1.46 8.92; Al -5.54 -2.23 7.06; N -1.38 2.18 8.90; Al 2.86 3.99 -7.90; Al -2.85 3.98 -7.94; N 2.77 -1.49 8.93; N 5.58 -4.00 6.52; Al 1.39 -0.30 9.49; N -3.45 -0.01 8.95; N 0.70 -3.71 8.93; Al -1.72 0.43 9.54; N -2.41 -2.97 8.95; Al -5.75 -0.06 -7.93; Al 0.36 2.64 9.50; Al -0.66 -2.51 9.53; Ni -1.37 -0.08 -9.92; Al 0.01 -2.08 -9.88; Al 0.01 1.96 -9.92; N 4.87 0.74 8.97; Ni 1.47 -0.04 -10.18; Al 3.48 1.92 9.54; Al 2.44 -3.25 9.53; Al -3.78 -1.77 9.52; N 3.81 3.67 8.96; N -4.51 2.93 8.95; Al -2.76 3.36 9.50; Al -2.84 -2.08 -9.84; Al -2.87 1.95 -9.89; Al 2.85 -2.09 -9.87; Al 2.89 1.99 -9.94; Al -5.72 3.99 -7.91; Al 4.52 -1.03 9.50; Ni -4.25 -0.05 -9.89; N -5.55 -2.22 8.96; Al -4.83 1.18 9.56; Ni 1.40 4.00 -9.95; Ni -1.43 3.95 -10.10; Ni 4.31 -0.03 -10.06; N 1.38 -0.33 11.37; Ni 4.25 4.01 -9.90; Al -5.72 -2.08 -9.82; Ni -4.31 3.98 -9.97; N -1.71 0.42 11.45; Al -5.72 1.98 -9.90; N 0.37 2.59 11.40; Al 5.56 -3.99 9.52; N -0.65 -2.55 11.44; N 3.48 1.88 11.45; Al -0.33 -0.78 12.09; N 2.45 -3.26 11.44; N -3.77 -1.81 11.43; N -2.77 3.33 11.38; Al 1.73 1.40 11.99; Al -1.38 2.19 12.02; N 4.52 -1.07 11.39; Al 2.76 -1.48 11.99; N -4.84 1.15 11.48; Al -3.45 -0.07 12.12; Al -2.39 -3.05 11.99; Al 0.72 -3.78 12.09; Al 4.86 0.67 12.05; Al 3.82 3.64 12.11; Al -4.50 2.93 12.07; N 5.56 -4.01 11.42; Al -5.54 -2.24 11.92"}, "run_times": ["relaxations with the learned potential PET-MAD, which propose the guest's sites, 3 runs (128 to 196 atoms): 57 to 444 s each on 16 vCPUs (AMD EPYC).", "r²SCAN relaxation, 15 runs (128 to 196 atoms): 128 to 1,207 s each on 8 vCPUs (AMD EPYC, AMD EPYC 9755, Intel Xeon).", "r²SCAN single point, with a search for lower electronic states, in the DFT code (128 atoms): 36 s on one H200.", "r²SCAN single point, with a search for lower electronic states, in the DFT code, 9 runs (128 to 196 atoms): 254 to 1,942 s each on 16 vCPUs (AMD EPYC, AMD EPYC 9755, Intel Xeon).", "PBEsol stresses of the perfect crystal, for its lattice, in the DFT code (2 atoms): 5 s on 16 vCPUs (AMD EPYC).", "PBEsol single point, with a search for lower electronic states, in the DFT code, 2 runs (128 to 196 atoms): 58 to 496 s each on 16 vCPUs (AMD EPYC, Intel Xeon 6975P-C).", "PBEsol single point, with a search for lower electronic states, in the DFT code (128 atoms): 19 s on one H200.", "RPBE stresses of the perfect crystal, for its lattice, in the DFT code (2 atoms): 7 s on 16 vCPUs (AMD EPYC).", "RPBE single point, with a search for lower electronic states, in the DFT code, 2 runs (128 to 196 atoms): 144 to 341 s each on 16 vCPUs (AMD EPYC, Intel Xeon).", "RPBE single point, with a search for lower electronic states, in the DFT code, 5 runs (128 to 196 atoms): 23 to 114 s each on one H100.", "r²SCAN single point, with a search for lower electronic states, in the DFT code, 5 runs (196 atoms): 52 to 179 s each on one H100.", "PBEsol single point, with a search for lower electronic states, in the DFT code, 4 runs (196 atoms): 24 to 106 s each on one H100.", "r²SCAN relaxation, 2 runs (196 atoms): 31 to 32 s each on one H100.", "r²SCAN relaxation, 13 runs (196 atoms): 479 to 1,992 s each on 16 vCPUs (AMD EPYC, Intel Xeon, Intel Xeon 6975P-C)."]}